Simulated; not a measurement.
{"formula": "SrB2O4", "space_group": "Cc", "property": "relaxed structure and formation energy", "method": {"name": "r²SCAN", "program": "dft", "known_error": "On oxides and halides in our tests, it missed measured formation enthalpies by 0.07 eV per atom and volumes by 1% on average. Its competing phases and elements may have used any of our builds. Put on one zero, their energies agreed within 0.13 meV per atom in nine of ten, but about one magnetic run in fifty ended in another state."}, "notes": ["A learned potential took the relaxation's first steps, and DFT finished it. No distortion of lower symmetry was looked for, except any that an order of spins or orbitals brings, so the crystal may be unstable against one.", "The hull is built from a list of measured and predicted phases of these elements, in the same method. Most of those were relaxed by a learned potential and then loosely by DFT, which in a few left the potential's cell as it was.", "A label such as B1 counts that element's sites, in the structure's order.", "The formation energy is relative to fcc Sr (ferromagnetic in r²SCAN, unlike the real metal; the moments lower that metal by about 8 meV per Sr atom), α-rhombohedral B and O₂ molecules.", "The gap in r²SCAN is typically 20 to 30% too narrow, by our tests."], "caution": "Some of these results are doubtful; see the notes after them.", "structure": {"cell": {"a": 5.372, "b": 12.472, "c": 4.822, "beta": 106.81}, "sites": [["Sr", "4a", 0, 0.1521, 0], ["B", "4a", 0.0806, 0.4811, 0.9068], ["B", "4a", 0.3151, 0.1308, 0.6001], ["O", "4a", 0.1295, 0.2056, 0.5457], ["O", "4a", 0.2357, 0.4894, 0.7045], ["O", "4a", 0.3497, 0.0553, 0.8164], ["O", "4a", 0.4764, 0.1278, 0.4192]], "relaxed_in": "r²SCAN", "before_relaxation": {"source": "a calculated one from the Open Quantum Materials Database", "space_group": "Cc", "cell": {"a": 5.316, "b": 12.434, "c": 4.834, "beta": 106.66}, "sites": [["Sr", "4a", 0, 0.1527, 0], ["B", "4a", 0.0811, 0.4811, 0.9013], ["B", "4a", 0.3125, 0.132, 0.5964], ["O", "4a", 0.1256, 0.208, 0.5444], ["O", "4a", 0.2393, 0.4904, 0.6996], ["O", "4a", 0.3486, 0.0562, 0.8137], ["O", "4a", 0.4732, 0.1286, 0.411]]}}, "values": {"formation_energy_eV_per_atom": -2.874, "energy_above_hull_meV_per_atom": 49, "cohesive_energy_eV_per_atom": 6.52, "band_gap_eV": 6.43, "gap_is_direct": false, "least_direct_gap_eV": 6.48, "density_g_per_cm3": 3.72, "volume_Å3_per_atom": 11.05, "magnetic_order": "none", "dimensions_of_bonding": 3, "is_polar": true, "nearest_neighbours_Å": {"B–O": 1.34, "Sr–O": 2.57}, "neighbours": {"Sr": "8 O at 2.57 to 2.78 Å [2 more O at 3.30 to 3.36 Å]", "B1": "4 O (1 at 1.46, 2 at 1.48 and 1 at 1.51 Å)", "B2": "3 O (1 at 1.34, 1 at 1.38 and 1 at 1.40 Å)", "O1": "1 B at 1.34 Å and 3 Sr (1 at 2.57, 1 at 2.61 and 1 at 2.72 Å)", "O2 and O4": "2 B at 1.40 to 1.48 Å (111 to 113° apart) and 2 Sr at 2.63 to 2.78 Å", "O3": "2 B at 1.38 and 1.51 Å (124° apart) and 1 Sr at 2.59 Å"}, "shortest_distances_of_other_pairs_Å": {"Sr–B": 2.91, "Sr–Sr": 3.9}, "lowest_mixture_of_other_formulas": [{"formula": "SrB4O7", "space_group": "Pmn2_1", "share_of_atoms": 0.571, "formation_energy_eV_per_atom": -2.823, "structure_is_from": "the Materials Project"}, {"formula": "Sr2B2O5", "space_group": "P2_1/c", "share_of_atoms": 0.429, "formation_energy_eV_per_atom": -3.026, "structure_is_from": "the Materials Project"}], "energy_above_that_mixture_meV_per_atom": 36}, "measured": ["Measured on SrB2O4 (Pbcn): volume 12.26 Å³/atom (293 K, diffraction)."], "notes_on_the_results": {"notes": ["Through its 8 O, Sr shares edges with 2 Sr and 4 B, and corners with 6 Sr and 5 B. Through its 4 O, B1 shares an edge with 1 Sr, and corners with 5 Sr and 4 B (B–O–B 111 to 124°). Through its 3 O, B2 shares edges with 3 Sr, and corners with 2 B (B–O–B 111 to 124°).", "The crystal lies 49 meV per atom above another structure of this formula, one built by analogy with a form of SrB₂S₄, in space group P2_1/c. That structure has a formation energy of −2.923 eV per atom and 10.1 Å³ per atom, and is listed with 28 atoms in its primitive cell. On its own mesh of k-points, that structure's gap is 7.0 eV in r²SCAN.", "Another structure of this formula, a measured one (COD 2004652) in space group Pbcn, lies 41 meV per atom below the crystal.", "No moments survive from a start with parallel spins.", "The band gap is indirect, from the zone-boundary point k = (0, 1, 0) to Γ. The least direct gap lies at Γ. Here k is in the reciprocal axes of the conventional cell."]}, "run_times": {"relaxation_and_ground_state": ["The learned potential PET-MAD, first guess at the structure, which DFT may not use (14 atoms): 14 s on 4 vCPUs (AMD EPYC).", "r²SCAN single point, 2 runs (14 atoms): 11 s (60 k-points, spin-polarised) and 18 s (240 k-points) on 4 vCPUs (AMD EPYC).", "r²SCAN relaxation (14 atoms, 60 k-points, 6 steps): 13 s on 4 vCPUs (AMD EPYC).", "r²SCAN single point with band energies (14 atoms, 60 k-points, bands at 126 k-points): 11 s on 16 vCPUs (AMD EPYC).", "r²SCAN single point with band energies (14 atoms, 60 k-points, bands at 19 k-points): 10 s on 4 vCPUs (AMD EPYC).", "Together these used 7.3 vCPU-minutes."]}}